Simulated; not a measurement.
{"formula": "In2GeS4", "space_group": "Pnma", "property": "electric field gradients and quadrupole couplings", "method": {"name": "r²SCAN", "program": "dft", "known_error": "In our tests on 74 crystals, 83 quadrupole couplings of various elements lay typically 10% from the measured ones, and within 25% four times in five, though small ones can be far off."}, "notes": ["The gradients are for atoms at rest. Vzz is the tensor's principal value of largest size. A coupling is the size of eQVzz/h, for the isotope's tabulated quadrupole moment Q (Stone, IAEA, INDC(NDS)-0833, 2021). A site's number counts its element's sites in the structure's order.", "Spin–orbit coupling is left out, which can move the gradients at and beside In. In our tests it moved some heavy elements' by next to nothing, and Bi's in Bi₂Se₃ by over half."], "caution": "Some of these results are doubtful; see the notes after them.", "structure": {"cell": {"a": 12.707, "b": 3.891, "c": 12.839}, "sites": [["In", "4c", 0.0711, 0.25, 0.0955], ["In", "4c", 0.1247, 0.25, 0.6371], ["Ge", "4c", 0.3189, 0.25, 0.8662], ["S", "4c", 0.0889, 0.25, 0.4478], ["S", "4c", 0.265, 0.25, 0.1877], ["S", "4c", 0.3803, 0.25, 0.4741], ["S", "4c", 0.4673, 0.25, 0.7421]], "relaxed_in": "r²SCAN", "starting_structure": "a guess, made by putting other elements into another crystal's structure, and relaxing or resizing it with learned potentials"}, "values": {"sites": {"In1": {"Vzz_1e21_V_per_m2": 3.44, "asymmetry": 0.9, "Vzz_axis": "at 51° to its shortest bond (to S)", "isotope": "115In", "quadrupole_coupling_size_MHz": 64.3, "highest_NQR_line_MHz": 9.96}, "In2": {"Vzz_1e21_V_per_m2": -3.94, "asymmetry": 0.79, "Vzz_axis": "towards a neighbouring S", "isotope": "115In", "quadrupole_coupling_size_MHz": 73.5, "highest_NQR_line_MHz": 11.6}, "Ge": {"Vzz_1e21_V_per_m2": -6.8, "asymmetry": 0.48, "isotope": "73Ge", "quadrupole_coupling_size_MHz": 32.2, "highest_NQR_line_MHz": 5.27}, "S1": {"Vzz_1e21_V_per_m2": -8.18, "asymmetry": 0.31, "isotope": "33S", "quadrupole_coupling_size_MHz": 13.7, "highest_NQR_line_MHz": 6.97}, "S2": {"Vzz_1e21_V_per_m2": -9.09, "asymmetry": 0.14, "isotope": "33S", "quadrupole_coupling_size_MHz": 15.3, "highest_NQR_line_MHz": 7.66}, "S3": {"Vzz_1e21_V_per_m2": -4.24, "asymmetry": 0.02, "isotope": "33S", "quadrupole_coupling_size_MHz": 7.12, "highest_NQR_line_MHz": 3.56}, "S4": {"Vzz_1e21_V_per_m2": -5.55, "asymmetry": 0.84, "isotope": "33S", "quadrupole_coupling_size_MHz": 9.31, "highest_NQR_line_MHz": 5.17}}}, "ground_state": {"method": "r²SCAN", "program": "dft", "energy_above_hull_meV_per_atom": 43, "magnetic_order": "none"}, "notes_on_the_results": {"notes": ["By Löwdin's projections, In1's p orbital along the axis of Vzz holds 0.50 electrons, and the two across it 0.51 each on average; In2's p orbital along the axis of Vzz holds 0.52 electrons, and the two across it 0.49 each on average. These counts move charge from anions to cations, so they compare only between sites with like neighbours, and to about 0.03 electron. In our tests an imbalance of under 0.2 electron followed the gradient poorly.", "Where the asymmetry is near 1, Vzz's sign and axis say little.", "The remaining notes are on the crystal's structure and ground state.", "At its size, the gap in r²SCAN is typically 20 to 40% too narrow, by our tests, and can be under half the real one."]}, "run_times": {"this_property": ["r²SCAN single point with electric field gradients (28 atoms, 56 k-points): 11 s on 16 vCPUs (AMD EPYC).", "r²SCAN single point (28 atoms, 56 k-points): 18 s on 16 vCPUs (AMD EPYC).", "Together these used 7.7 vCPU-minutes."]}}